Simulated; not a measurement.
{"formula": "CrSi2", "space_group": "P6_222", "property": "relaxed structure and ground state", "method": {"name": "HSEsol", "program": "dft", "in_general": "The crystal is relaxed with density functional theory in a plane-wave PAW code, using HSEsol, a hybrid of PBEsol with a quarter of exact exchange at short range, with spin. DFT starts from a learned potential's guess (PET-MAD or PET-OMat) where that lies near the starting structure, and from the starting structure too where the guess goes far. A few collinear magnetic orders are tried wherever a moment survives, and the relaxation keeps the starting symmetry unless such an order lowers it. All this is at 0 K, for perfectly ordered crystals, without zero-point energy, spin–orbit coupling, a Hubbard U or long-range dispersion forces. Here r²SCAN relaxes each crystal first and searches its magnetic orders. HSEsol then relaxes it again on a coarser k-mesh, and its energy is corrected to the usual mesh by the change that r²SCAN shows between the two. In HSE06, where we tested it, that leaves an error of about 2 meV per atom in an insulator, and up to 20 in a metal. Where both functionals give a crystal no moments and a gap of over 0.15 eV, and r²SCAN shows that the coarser mesh displaces its structure, that is corrected in the same way.", "caveats": ["HSEsol keeps HSE06's screening length, which HSE06's authors chose partly by its agreement with 13 solids' measured band gaps, and this crystal may have been among them."]}, "structure": {"cell": {"a": 4.324, "c": 6.249}, "sites": [["Cr", "3c", 0.5, 0, 0], ["Si", "6i", 0.1663, 0.3326, 0]], "relaxed_in": "HSEsol", "starting_structure": "a measured one from the Crystallography Open Database", "before_relaxation": {"space_group": "P6_222", "cell": {"a": 4.422, "c": 6.351}, "sites": [["Cr", "3c", 0.5, 0, 0], ["Si", "6i", 0.1667, 0.3334, 0]]}}, "values": {"volume_Å3_per_atom": 11.24, "density_g_per_cm3": 5.32, "formation_energy_eV_per_atom": -0.186, "band_gap_eV": 1.33, "least_direct_gap_eV": 1.6, "magnetic_order": "none"}, "measured": ["Measured at an unlisted temperature: a = 4.422 Å and c = 6.351 Å (Arkiv foer Kemi, Mineralogi och Geologi, A 11, 1, 1934; COD 1010033). Cells that old were often given in kX units, and so may be 0.2% too short. The relaxed volume is 5.9% smaller. In the measured cell, the relaxed fractional coordinates put every atom within 0.01 Å of its measured place."], "notes_on_the_results": {"notes": ["Relaxed CrSi₂: space group P6_222, 9 atoms in the primitive cell, 11.24 Å³ per atom, 5.32 g/cm³", "Neighbours: Cr has 10 Si (4 at 2.43 and 6 at 2.50 Å) and 4 Cr at 3.00 Å. Si has 5 Si (2 at 2.43, 1 at 2.49 and 2 at 2.50 Å) and 5 Cr (2 at 2.43 and 3 at 2.50 Å).", "Formation energy: −0.186 eV per atom, from antiferromagnetic bcc Cr (space group Im-3m) and Si (space group Fd-3m).", "Magnetism: no moments. No lower state with moments came from a search in r²SCAN, or from a start with high spins in HSEsol.", "r²SCAN had relaxed the crystal to 11.58 Å³ per atom.", "Band gap (HSEsol): 1.33 eV, indirect, from L to M. The least direct gap is 1.60 eV, at L. On this structure r²SCAN's gap is 0.58 eV, and its least direct gap is 0.82 eV."]}, "run_times": {"this_calculation": ["r²SCAN single point, 5 runs (9 atoms): from 4 s (100 k-points) to 8 s (600 k-points) on 4 vCPUs (AMD EPYC), summing to 34 s.", "r²SCAN relaxation (9 atoms, 245 k-points, 5 steps): 6 s on 4 vCPUs (AMD EPYC).", "HSEsol single point, 3 runs (9 atoms, 100 k-points): from 18 s to 2.3 min (spin-polarised) on 16 vCPUs (AMD EPYC), summing to 2.9 min.", "HSEsol relaxation (9 atoms, 100 k-points, 5 steps): 70 s on 16 vCPUs (AMD EPYC).", "r²SCAN single point with band energies, 3 runs (9 atoms, 245 k-points): from 6 s (bands at 36 k-points) to 10 s (bands at 122 k-points) on 4 vCPUs (AMD EPYC), summing to 22 s.", "HSEsol single point with band energies (9 atoms, 245 k-points, bands at 5 k-points): 1.9 min on 16 vCPUs (AMD EPYC).", "Together these used 1.7 vCPU-hours."]}}